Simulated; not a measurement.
{"formula": "NiTiO3", "space_group": "R3c", "property": "quasiparticle band gap", "method": {"name": "G₀W₀ from r²SCAN, without phonons or spin–orbit coupling, but for the values that name the coupling", "program": "VASP 6.6.1", "known_error": "In our tests on 16 magnetic insulators of 3d metals, G₀W₀ from r²SCAN missed the measured gap, mostly an optical one, by 0.35 eV on average and by 1.1 at worst, and was usually too narrow."}, "notes": ["The d orbitals of Ni are filled as in the ground state, but neither r²SCAN nor G₀W₀ has a U.", "Excitations within a partly filled d shell can absorb light far below this gap.", "VASP gives the quasiparticle levels, in the ground state's magnetic order, and our own scripts extrapolate them in k-points and basis and interpolate them between k-points.", "Coordinates of k are in the reciprocal axes of the conventional cell.", "The remaining notes are on the crystal's structure and ground state.", "r²SCAN+U can choose the wrong magnetic order, or give one to a crystal that really has none."], "caution": "Some of these results are doubtful; see the notes after them.", "structure": {"cell": {"a": 5.035, "c": 13.815}, "sites": [["Ni", "6a", 0, 0, 0], ["Ti", "6a", 0, 0, 0.2076], ["O", "18b", 0.0374, 0.3465, 0.2683]], "relaxed_in": "r²SCAN+U (U = 2.4 eV on Ni and 1.4 eV on Ti)", "starting_structure": "a calculated one from the Alexandria database"}, "values": {"band_gap_eV": 3.44, "gap_type": "direct, or nearly so", "valence_top_at": "near k = (0.38, 0.33, 0.04)", "conduction_bottom_at": "near k = (0.38, 0.33, 0.04)", "least_direct_gap_eV": 3.44, "numerical_error_eV": 0.08, "band_gap_with_spin_orbit_eV": 3.42, "band_gap_in_r²SCAN_eV": 2.26, "quasiparticle_weight_at_valence_top": 0.68, "quasiparticle_weight_at_conduction_bottom": 0.69}, "ground_state": {"method": "r²SCAN+U", "program": "our DFT code", "energy_above_hull_meV_per_atom": 10, "band_gap_eV": 3.07, "magnetic_order": "antiferromagnetic"}, "notes_on_the_results": {"notes": ["Other k-points, in another valley or along a flat band, lie so near an edge in energy that whether the gap is direct is too close to tell.", "By their charge within the atoms' spheres, at the nearest k-points that were calculated, the states at the top are 58% Ni d and 30% O p, and those at the bottom 52% Ti d and 29% Ni d. In these runs r²SCAN's own gap is 2.26 eV. The electrons' permittivity ε∞, in the RPA on r²SCAN's orbitals, is 6.0 on the finest mesh. The quasiparticles' weights Z are 0.68 at the top and 0.69 at the bottom.", "Convergence: meshes of 8 and 16 k-points, with the screening and the empty bands cut off at 100 eV, put the two edge states 3.73 eV apart. Extrapolating the mesh changes that by 0.00 eV, and extrapolating the basis by −0.29 eV. These steps are numerical, and only their sum is G₀W₀'s gap. The basis's effect was found on a coarse mesh, with cutoffs of up to 400 eV, and carried to these states by a fit on their orbitals. The gap's numerical error is about ±0.08 eV, mostly from the basis.", "With spin–orbit coupling and the spins along c, the gap is 3.42 eV. The shifts are those of like states in self-consistent r²SCAN+U, at the edges' k-points and others near them in energy. That run has a U of 4 eV, starts from the collinear filling of the d orbitals, and tries no other.", "The remaining notes are on the crystal's structure and ground state.", "The crystal lies 10 meV per atom above another structure of this formula, a measured one (COD 9007389) in space group R-3."]}, "run_times": {"this_property": ["VASP, G₀W₀@r²SCAN quasiparticle energies with ground states in r²SCAN+U and r²SCAN, 4 runs (10 atoms, spin-polarised): from 92 s (4 k-points, 272 bands, 100 eV screening cutoff) to 7.8 min (4 k-points, 1,008 bands, 260 eV screening cutoff) on 16 vCPUs, summing to 16 min.", "VASP, G₀W₀@r²SCAN quasiparticle energies with ground states in r²SCAN+U and r²SCAN (10 atoms, 4 k-points, 1,888 bands, 400 eV screening cutoff, spin-polarised): 22 min on 32 vCPUs (AMD EPYC).", "VASP, r²SCAN+U band energies with and without spin–orbit coupling, including ground states in r²SCAN+U and r²SCAN (10 atoms, 4 k-points, spin-polarised): 8.1 min on 16 vCPUs (AMD EPYC).", "Together these used 18 vCPU-hours."]}}